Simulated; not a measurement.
{"formula": "Sm2PdGa12", "space_group": "P4/nbm", "property": "plasma frequency and Fermi velocity", "method": {"name": "r²SCAN", "program": "Our DFT code and BoltzTraP2 26.3.1", "known_error": "In our tests on 28 metals, its plasma frequencies missed the measured ones by 13% in the median and were mostly too high, most of all in the magnets Fe and FeSn, at 1.7 and 2.6 times the measured."}, "notes": ["BoltzTraP2 interpolated the bands from 654 irreducible k-points. The sums over the Fermi surface are at 300 K, without spin–orbit coupling. The plasma frequency is Drude's, unscreened. All electrons are taken to have one mean free path λ, which isn't calculated. Correlations that make electrons heavier are left out.", "The remaining notes are on the crystal's structure and ground state.", "Sm is calculated as trivalent, with its 4f electrons held in the core, so their moment and levels are left out. Its PAW file is pslibrary's, regenerated with an added f projector that was set by agreement with VASP."], "values": {"plasma_frequency_eV": 3.68, "rms_fermi_velocity_1e5_m_per_s": 6.77, "resistivity_times_mean_free_path_1e-16_ohm_m2": 28.0, "lowest_plasma_frequency_eV": 2.48, "highest_plasma_frequency_eV": 4.16, "resistivity_times_mean_free_path_along_best_axis_1e-16_ohm_m2": 23.0, "resistivity_times_mean_free_path_along_worst_axis_1e-16_ohm_m2": 50.0}, "structure": {"origin_choice": 2, "cell": {"a": 6.064, "c": 15.315}, "sites": [["Sm", "4h", 0.75, 0.25, 0.2459], ["Pd", "2c", 0.75, 0.25, 0], ["Ga", "4g", 0.25, 0.25, 0.1871], ["Ga", "4g", 0.25, 0.25, 0.3455], ["Ga", "8m", 0.0003, 0.9997, 0.0894], ["Ga", "8m", 0.0807, 0.9193, 0.5696]], "relaxed_in": "r²SCAN", "starting_structure": "a calculated one from the Materials Project"}, "ground_state": {"method": "r²SCAN", "program": "our DFT code", "energy_above_hull_meV_per_atom": 0, "magnetic_order_without_4f_moments": "none"}, "notes_on_the_results": {"notes": ["The plasma frequency is 4.16 eV in the ab plane and 2.48 along c, with a root mean square of 3.68. On their own k-mesh, these sums have 0.21 states per eV and atom at the Fermi level.", "The resistivity times λ is 23.0 × 10⁻¹⁶ Ω m² in the ab plane and 50.0 along c, with a harmonic mean of 28.0."]}, "run_times": {"this_property": ["Our DFT code, r²SCAN single point with band energies, 9 runs (30 atoms, 100 k-points): from 19 s (bands at 24 k-points) to 2.6 min (bands at 654 k-points) on 16 vCPUs, summing to 13 min.", "BoltzTraP2, band interpolation and Boltzmann transport, 5 runs (30 atoms): from 4 s (14 bands, 24 irreducible k-points) to 9 s (14 bands, 654 irreducible k-points) on 4 vCPUs (Intel Xeon), summing to 32 s.", "Together these used 3.5 vCPU-hours."]}}